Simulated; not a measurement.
{"formula": "YGe3", "space_group": "Cmcm", "property": "Seebeck coefficient against doping and temperature", "of": {"carriers": "holes"}, "method": {"name": "Boltzmann equation at a constant relaxation time, on r²SCAN's bands with spin–orbit coupling", "program": "The DFT code and BoltzTraP2 26.3.1", "known_error": "In our tests on six undoped semimetals at 300 K, it had the wrong sign in four, and missed the measured coefficients by 9 to 177 μV/K. In later tests with the DFT code on ScAs and WSi₂, whose bands overlap by over 1 eV, it had the right signs, and missed their small coefficients by up to 7 μV/K. Our only test on a doped crystal whose bands overlap by over 0.1 eV in r²SCAN was Cu₃SbSe₄, which is really a semiconductor, and there it missed measured coefficients by up to 340 μV/K."}, "notes": ["Each mass is that of one parabolic band with as many holes and the same conductivity or Seebeck coefficient. Those are of the holes alone, and count the undoped crystal's own among them.", "The values without an axis are for grains of all orientations side by side.", "While one sign of carrier conducts, the coefficient depends on how the relaxation time changes with energy, and not on its length. The second set of values has scattering in proportion to the density of states, which in doped crystals missed measurements by more, nearly always falling short, and sometimes had the wrong sign. Among undoped semimetals it had the measured sign in CoSi, NbP, NbAs, TaAs and ScAs, but on r²SCAN's bands not in Fe₂VAl.", "Doping only moves the Fermi level in the static crystal's bands, which is crude at 10²¹ per cm³. Phonon drag and polarons are left out, and whether the crystal can be so doped or so heated isn't calculated."], "caution": "Some of these results are doubtful; see the notes after them.", "structure": {"cell": {"a": 4.016, "b": 21.129, "c": 3.896}, "sites": [["Y", "4c", 0, 0.0838, 0.25], ["Ge", "4c", 0, 0.4623, 0.25], ["Ge", "4c", 0, 0.6904, 0.25], ["Ge", "4c", 0, 0.8074, 0.25]], "relaxed_in": "r²SCAN", "starting_structure": "a calculated one from the Materials Project"}, "values": {"seebeck_coefficient_microvolt_per_K": null}, "ground_state": {"method": "r²SCAN", "program": "dft", "energy_above_hull_meV_per_atom": 43, "magnetic_order": "none"}, "notes_on_the_results": {"notes": ["The interpolation misses further points by about 12 meV, which is more than our check allows. So the figures are only a guide, and aren't counted as this crystal's values.", "The undoped crystal's own electrons and holes change the coefficient by 10 μV/K or more up to 10²¹ per cm³ at 300 K, up to 10²¹ at 600 K and up to 10²¹ at 900 K, and the second set's often at heavier doping and lower temperature too. Those values hang on the overlap, and on giving electrons and holes the same relaxation time. r²SCAN can close a real gap.", "The bands have an overlap of 2.72 eV, against an overlap of 2.65 eV without spin–orbit coupling. A narrow gap or an overlap can change much with the method, and these results with it.", "Within 0.3 eV of their top, the valence bands have maxima at a point near k = (0.05, 0.01, 0.5) (2 valleys), at a point near k = (0.27, 0, 0.1) (4 valleys, 0.02 eV lower), at a point near k = (0.29, 0.79, 0.11) (8 valleys, 0.05 eV lower), at a point near k = (0.47, 0.45, 0.05) (4 valleys, 0.06 eV lower) and further off at other points. Here k is in the reciprocal axes of the conventional cell. Valleys with a barrier of under 15 meV between them count as one.", "BoltzTraP2 interpolated the bands from 641 k-points that symmetry leaves distinct, and misses further points in and around the overlap by about 12 meV.", "If the real crystal has a gap, even HSE06 may leave it too narrow or closed, since the structure was relaxed without one, which can move the bonds that set it.", "The undoped values hang on the overlap, and the coefficient above all on the assumption that electrons and holes have the same relaxation time.", "The highest power factor is sought among the dopings of 10¹⁷ to 10²¹ per cm³ that give the coefficient the carriers' own sign, and leave the Fermi level within 0.5 eV of the overlap. At 300, 600 and 900 K it is still rising at one of those limits. At 300, 600 and 900 K its coefficient is under 100 μV/K in size, so the carriers' own conduction of heat would leave a poor thermoelectric."]}, "run_times": {"this_property": ["r²SCAN+SOC single point with band energies, 4 runs (8 atoms, 360 k-points): from 63 s (bands at 83 k-points) to 2.2 min (bands at 273 k-points) on 16 vCPUs (AMD EPYC), summing to 6.5 min.", "BoltzTraP2, band interpolation and Boltzmann transport (8 atoms, 14 bands, 641 irreducible k-points): 46 s on 4 vCPUs (AMD EPYC).", "BoltzTraP2, band interpolation and search for valleys (8 atoms, 14 bands, 641 irreducible k-points): 32 s on 4 vCPUs (AMD EPYC).", "Together these used 1.8 vCPU-hours."]}}